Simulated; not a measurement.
{"formula": "WF5", "space_group": "C2/c", "property": "electronic permittivity and Born charges", "method": {"name": "HSE06 perturbation theory, with the ions held, on the structure from r²SCAN+U+rVV10 (U = 3 eV on W), in its magnetic order", "program": "dft", "known_error": "In our tests of HSE06 on 15 magnetic insulators, beside four in which it gave no value or didn't finish, the electronic permittivity was typically 6% from the measured one, and no crystal's mean error was much over 10%, except in two compounds of Eu, whose values were 20 and 51% too high, but no tested crystal was made of layers or chains or had a moment on a 4d or 5d metal."}, "notes": ["The indices and the reflectance, at normal incidence, hold well below the gap and above the vibrations, and the polarisability is by Clausius and Mossotti's relation. A single permittivity is a mean over directions, and the single index and the reflectance follow from the mean electronic permittivity. The principal indices are listed lowest first, and the birefringence is their spread.", "Tensors have x along a and y in the plane of a and b, and a Born tensor is that of the atom at its site's listed position, with a row for each direction of the field. An element's sites are numbered in the structure's order.", "The structure's stability wasn't tested in HSE06.", "The values leave out spin–orbit coupling.", "The remaining notes are on the crystal's structure and ground state.", "The magnetic orders were compared without spin–orbit coupling, which is strong on W, and can change which is lowest.", "r²SCAN+U+rVV10 can choose the wrong magnetic order, or give one to a crystal that really has none.", "A U can give moments to a compound with one d electron that really has none, as it does the metal SrVO₃, and VO₂, whose ions really pair."], "caution": "The crystal's structure or ground state is in some doubt; see the notes after the results.", "values": {"electronic_permittivity": 2.39, "refractive_index": 1.55, "principal_refractive_indices": [1.495, 1.541, 1.605], "birefringence": 0.11, "reflectance_below_the_gap": 0.046, "electronic_polarisability_Å3_per_formula_unit": 6.21, "electronic_permittivity_tensor": [[2.4, 0, 0.07], [0, 2.23, 0], [0.07, 0, 2.55]], "born_charges_e": [{"site": "W", "mean": 5.04, "tensor": [[5.28, 0.08, 0.02], [0.23, 4.52, 0.38], [0.11, 0.02, 5.33]]}, {"site": "F1", "mean": -1.25, "tensor": [[-0.86, 0, -0.86], [0, -0.44, 0], [-0.95, 0, -2.44]]}, {"site": "F2", "mean": -0.96, "tensor": [[-1.53, 0.55, 0.22], [0.57, -0.78, -0.11], [0.19, -0.09, -0.57]]}, {"site": "F3", "mean": -0.94, "tensor": [[-0.68, 0.34, 0.2], [0.33, -1.26, -0.5], [0.22, -0.52, -0.88]]}]}, "structure": {"cell": {"a": 5.239, "b": 9.047, "c": 7.238, "beta": 107.24}, "sites": [["W", "4c", 0.25, 0.25, 0], ["F", "4e", 0, 0.6734, 0.25], ["F", "8f", 0.0372, 0.1548, 0.4503], ["F", "8f", 0.178, 0.4076, 0.1415]], "relaxed_in": "r²SCAN+U+rVV10 (U = 3 eV on W)", "starting_structure": "a calculated one from the Materials Project"}, "ground_state": {"method": "r²SCAN+U+rVV10", "program": "dft", "energy_above_hull_meV_per_atom": 66, "magnetic_order": "ferromagnetic", "kind_of_order_is_decided_in_this_method": false}, "notes_on_the_results": {"notes": ["The remaining notes are on the crystal's structure and ground state.", "The crystal's relaxation began in space group P2_1/c with 24 atoms in the primitive cell, and ended within 0.03 Å of the higher symmetry of space group C2/c.", "Another structure of this formula, one built by analogy with a form of MoF₅, in space group C2/m, lies 62 meV per atom below the crystal.", "The magnetic order is undecided, since the lowest states are too close to rank with confidence.", "The gap in r²SCAN+U+rVV10 may be too narrow, but a U on Mo or W can also open a gap in a crystal that is really a metal."]}, "run_times": {"this_property": ["HSE06 single point (12 atoms, 24 k-points, spin-polarised): 4.9 min on 16 vCPUs (Intel Xeon).", "HSE06 DFPT permittivity and Born charges with their ground state (12 atoms, 24 k-points, spin-polarised): 47 min on 16 vCPUs (Intel Xeon).", "Together these used 14 vCPU-hours."]}}